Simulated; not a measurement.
{"formula": "Cs2La2PaSe6", "space_group": "C2/m", "property": "magnetic ground state among collinear orders", "method": {"name": "r²SCAN+rVV10", "program": "dft", "known_error": "On compounds of Ce, Yb and the actinides in our tests, it told rightly whether a magnet has a net moment or is an antiferromagnet in 29 of 41, and gave moments to 30 of 43 that have no magnetic order. Its competing phases and elements may have used any of our builds. Put on one zero, their energies agreed within 0.13 meV per atom in nine of ten, but about one magnetic run in fifty ended in another state."}, "notes": ["The moments are spins alone, and a site's is that within a sphere whose radius is about 0.4 of its atom's shortest bond.", "The values with spin–orbit coupling rest on a further run, with no atom moved and the spins started along c. All the others leave it out.", "Few compounds of Pa have been made, so a missing competing phase is likelier than usual.", "A partly filled 5f shell has several states in r²SCAN, and a calculation can end in one that is up to 0.1 eV per atom above the lowest, with another gap and another ranking of the magnetic orders.", "The moments on protactinium are the spins alone, without the orbital moment, which opposes the spin and is usually as large or larger. The real moments on protactinium, and their order, may be quite different, or they may vanish.", "r²SCAN puts the filled 5f levels of protactinium too high and the empty ones too low, so the real gap may be much wider than r²SCAN's.", "With spin–orbit coupling a gap in r²SCAN+rVV10 is usually too narrow, so it needn't be nearer the real one than the gap without."], "caution": "Some of these results are doubtful; see the notes after them.", "values": {"magnetic_order": "ferromagnetic", "kind_of_order_is_decided_in_this_method": false, "net_moment_μB_per_formula_unit": 1.0, "magnetisation_T": 0.028, "site_moments_μB": {"Pa": 0.96}, "with_spin_orbit": {"sizes_of_spin_moments_μB": {"Pa": 0.87}, "net_spin_moment_μB_per_formula_unit": 0.93}, "without_it_on_the_same_k_points": {"sizes_of_spin_moments_μB": {"Pa": 0.96}, "net_spin_moment_μB_per_formula_unit": 1.0}, "list_of_orders": [{"order": "parallel spins", "energy_meV_per_magnetic_atom": 0}, {"order": "spins opposed in none of the Pa–Pa pairs at 7.53 Å and all at 8.81 Å", "energy_meV_per_magnetic_atom": 0.0}, {"order": "spins opposed in half of the Pa–Pa pairs at 7.53 Å and none at 8.81 Å", "energy_meV_per_magnetic_atom": 1.2}, {"order": "spins opposed in half of the Pa–Pa pairs at 7.53 Å and all at 8.81 Å", "energy_meV_per_magnetic_atom": 1.3}, {"order": "spins opposed in all of the Pa–Pa pairs at 7.53 Å and none at 8.81 Å", "energy_meV_per_magnetic_atom": 1.4}]}, "structure": {"cell": {"a": 7.567, "b": 13.028, "c": 8.811, "beta": 106.94}, "sites": [["Cs", "4g", 0, 0.1705, 0], ["La", "4h", 0, 0.3339, 0.5], ["Pa", "2c", 0, 0, 0.5], ["Se", "4i", 0.2537, 0, 0.3126], ["Se", "8j", 0.2231, 0.1601, 0.6873]], "relaxed_in": "r²SCAN+rVV10", "starting_structure": "a calculated one from the Alexandria database"}, "ground_state": {"method": "r²SCAN+rVV10", "program": "dft", "energy_above_hull_meV_per_atom": 23}, "notes_on_the_results": {"notes": ["By their coarse meshes of k-points, the list's energies can be several meV off.", "The magnetic order is undecided, since the lowest states are too close to rank with confidence. One of them has opposed spins and no net moment, and the values are for another. The spins lie 7.5 Å or more apart and hardly couple, so they would be paramagnetic at all but the lowest temperatures.", "This is the lowest state found from seven collinear starts. The list's distances and energies, per Pa, are from rougher runs with fewer k-points, on the structure relaxed from parallel spins. With the full k-points, and relaxed only where that promised a gain, the best other state lies within 0.1 meV per Pa of it. The list leaves out further states, from +1.5 up."]}}